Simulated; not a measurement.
{"formula": "ScCrS3", "space_group": "R-3", "property": "dielectric response", "method": {"name": "r²SCAN finite displacements for the vibrations and the Born charges, by forces and Berry phases, and HSE06 perturbation theory for the electronic permittivity, at 0 K, in its magnetic order", "program": "dft", "known_error": "In our tests of this method on magnetic insulators in which HSE06 gave a value, most of them with a U, the electronic permittivity was typically 5% from the measured one (12 crystals, whose mean errors reached 10%), and the static one typically 7% (15, many measured at room temperature, whose mean errors reached 21%)."}, "notes": ["Perturbation theory here doesn't take r²SCAN with spin, so the electronic permittivity is HSE06's, on the same structure.", "The indices and the reflectance, at normal incidence, hold well below the gap and above the vibrations, and the polarisability is by Clausius and Mossotti's relation. A single permittivity is a mean over directions, and the single index and the reflectance follow from the mean electronic permittivity. The principal indices are listed lowest first, and the birefringence is their spread.", "Tensors have x along a and y in the plane of a and b, and a Born tensor is that of the atom at its site's listed position, with a row for each direction of the field.", "The listed frequencies are harmonic, at Γ and transverse, with each degenerate set given once. Stability away from Γ wasn't calculated.", "The remaining notes are on the crystal's structure and ground state.", "r²SCAN can choose the wrong magnetic order, or give one to a crystal that really has none."], "caution": "Some of these results are doubtful; see the notes after them.", "structure": {"cell": {"a": 6.248, "c": 16.925}, "sites": [["Sc", "6c", 0, 0, 0.1516], ["Cr", "6c", 0, 0, 0.3406], ["S", "18f", 0.0159, 0.3644, 0.921]], "relaxed_in": "r²SCAN", "starting_structure": "a calculated one from the Alexandria database"}, "values": {"static_permittivity": 16.6, "electronic_permittivity": 8.17, "ionic_permittivity": 8.43, "refractive_index": 2.86, "principal_refractive_indices": [2.849, 2.849, 2.876], "birefringence": 0.027, "reflectance_below_the_gap": 0.232, "electronic_polarisability_Å3_per_formula_unit": 16.1, "static_permittivity_tensor": [[16.4, 0, 0], [0, 16.4, 0], [0, 0, 17.0]], "electronic_permittivity_tensor": [[8.11, 0, 0], [0, 8.11, 0], [0, 0, 8.27]], "born_charges_e": [{"site": "Sc", "mean": 4.46, "tensor": [[4.28, 0.51, 0], [-0.51, 4.28, 0], [0, 0, 4.81]]}, {"site": "Cr", "mean": 2.74, "tensor": [[2.95, -0.13, 0], [0.13, 2.95, 0], [0, 0, 2.31]]}, {"site": "S", "mean": -2.4, "tensor": [[-2.21, -0.31, 0.88], [-0.05, -2.61, -0.45], [1.02, -0.7, -2.37]]}], "infrared_active_frequencies_cm-1": [173, 197, 230, 276, 302, 302, 314, 334], "permittivity_that_each_adds": [1.43, 0.38, 0.51, 1.76, 0.74, 2.15, 1.41, 0.05], "other_optical_frequencies_cm-1": [142, 159, 181, 185, 240, 267, 280, 313, 333, 356], "highest_polar_longitudinal_frequency_cm-1": 405}, "ground_state": {"method": "r²SCAN", "program": "dft", "energy_above_hull_meV_per_atom": 61, "magnetic_order": "ferromagnetic", "kind_of_order_is_decided_in_this_method": false}, "notes_on_the_results": {"notes": ["Of the 8.43 that the ions add to the mean permittivity, 2.15 comes from the vibration at 302 cm⁻¹ (kinetic energy 68% S and 29% Cr), 1.76 from that at 276 cm⁻¹ (53% Sc and 42% S) and 1.43 from that at 173 cm⁻¹ (43% Sc, 41% S and 16% Cr). The polar vibrations' mean frequency, weighted by what each adds and taken over inverse squares, is 248 cm⁻¹.", "The lowest optical vibration's kinetic energy is 62% Sc and 34% S, and the highest one's 100% S.", "Where the gap without exact exchange is narrow or closed, as it is here, HSE06's electronic permittivity can be far off.", "The structure's symmetry forbids piezoelectricity.", "For comparison, the crystal was relaxed again and calculated wholly in PBEsol, with a U of 2.8 eV on Cr. Its volume there is 2.1% smaller. Its gap on the k-mesh is then 0.64 eV. That gives a mean electronic permittivity of 12.01 and a static one of 20.4, with the lowest vibration at 132 cm⁻¹. That relaxation, and any run in PBEsol with phonons or Berry phases, count in this record's times, but not in its values.", "The remaining notes are on the crystal's structure and ground state.", "The magnetic order is undecided, since the lowest states are too close to rank with confidence.", "The gap depends on the order: in r²SCAN and on the same k-points, another state, with opposed spins and no net moment, has a gap that is 0.22 eV wider.", "Without a U, the gap in r²SCAN of a compound with moments on an open d shell can be several times too narrow."]}, "run_times": {"this_property": ["r²SCAN finite-difference Γ-point phonons with their ground state (10 atoms, 5×5×5 k-mesh, spin-polarised): 79 s on 16 vCPUs (AMD EPYC).", "r²SCAN single point with Berry-phase polarisation, 11 runs (10 atoms, 6×6×6 k-mesh, spin-polarised): 5 to 29 s each on 16 vCPUs, summing to 3.4 min.", "HSE06 single point (10 atoms, 50 k-points, spin-polarised): 18 s on 16 vCPUs (AMD EPYC).", "HSE06 DFPT permittivity and Born charges with their ground state (10 atoms, 50 k-points, further k-points of its own for the field's response, spin-polarised): 4.5 min on 32 vCPUs (Intel Xeon).", "PBEsol+U single point, 2 runs (10 atoms, spin-polarised): 8 s (4×4×4 k-mesh) and 15 s (6×6×6 k-mesh) on 4 vCPUs.", "PBEsol+U relaxation (10 atoms, 100 k-points, spin-polarised, 5 steps): 9 s on 16 vCPUs (AMD EPYC).", "PBEsol+U single point with band energies, 2 runs (10 atoms, 6×6×6 k-mesh, spin-polarised): 10 s (bands at 56 k-points) and 12 s (bands at 146 k-points) on 16 vCPUs (AMD EPYC).", "PBEsol+U single point with band energies, 3 runs (10 atoms, 6×6×6 k-mesh, spin-polarised): from 15 s (bands at 15 k-points) to 20 s (bands at 45 k-points) on 4 vCPUs, summing to 53 s.", "PBEsol+U DFPT Γ-point phonons, permittivity and Born charges with their ground state (10 atoms, 5×5×5 k-mesh, further k-points of its own for the field's response, spin-polarised): 83 s on 16 vCPUs (Intel Xeon).", "Together these used 4.3 vCPU-hours."]}}